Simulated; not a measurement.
{"formula": "YMgNi4Sn2", "space_group": "R-3m", "property": "Bader charges", "method": {"name": "r²SCAN, with Bader's analysis of the density", "program": "our DFT code", "known_error": "In our tests on over 100 crystals, our DFT code's and VASP's mean charges of an element differed by 0.01 e in the median, and by about 0.3 e at most, in perchlorates, where our DFT code's match a calculation with all the electrons."}, "notes": ["Sites are numbered by element in the order of the structure's list, and are given only where an element's atoms differ by 0.05 e or more.", "A Bader charge is not an oxidation state: in a salt it's usually smaller, and in an alloy it also counts how the atoms share the space.", "Our own script averages the atoms' charges, and gives any maximum of the density on a bond between two like atoms of a non-metal or metalloid to those atoms.", "Electrons between the atoms, as in an electride, count as an atom's unless the density has a maximum there.", "The values leave out spin–orbit coupling."], "values": {"mean_charges_e": {"Y": 1.66, "Mg": 1.59, "Ni": -0.74, "Sn": -0.14}, "charges_of_unlike_sites_e": {"Ni1": -0.63, "Ni2": -0.86}, "mean_basin_volumes_Å3": {"Y": 15.1, "Mg": 5.2, "Ni": 16.6, "Sn": 20.8}}, "structure": {"cell": {"a": 4.309, "c": 23.898}, "sites": [["Y", "3a", 0, 0, 0], ["Mg", "3b", 0, 0, 0.5], ["Ni", "6c", 0, 0, 0.1277], ["Ni", "6c", 0, 0, 0.3975], ["Sn", "6c", 0, 0, 0.2435]], "relaxed_in": "r²SCAN", "starting_structure": "a calculated one from the Alexandria database"}, "ground_state": {"method": "r²SCAN", "program": "our DFT code", "energy_above_hull_meV_per_atom": 80, "magnetic_order": "none"}, "run_times": {"this_property": ["Our DFT code, r²SCAN single point with Bader charges (8 atoms, 864 k-points): 31 s on 4 vCPUs (AMD EPYC)."]}}